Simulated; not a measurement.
{"formula": "Sr4Cu2Au5", "space_group": "P2/m", "property": "optical response and colour of a metal", "method": {"name": "r²SCAN", "program": "dft", "known_error": "In our tests on 21 metals, its reflectance near 633 nm missed the measured one by 4 percentage points in the median, but by 19 to 28 in copper, TiN and AuAl₂, and in an earlier test by 38 in VN."}, "notes": ["The spectrum is that of independent particles, without local fields or spin–orbit coupling. The free electrons' damping isn't calculated, but taken as 0.1 eV. The transitions between bands are smeared by 0.1 eV, and their lifetimes, which would smooth peaks and dips, are left out.", "A reflectance is a flat surface's at normal incidence, and the colour is that of its mirror reflection in daylight. They and ε are means over polarisations. The film is free-standing and has that mean ε, and the sunlight is AM1.5G. The sphere is far smaller than the wavelength, and a value for a range is a mean over photon energy.", "r²SCAN puts the filled d bands of Au too high, so any transitions from them begin too low, in a true metal by some tenths of an eV.", "The lowest plasmon is taken as the first energy at which ε₁ rises through zero with an ε₂ under 2, or under 5 if that zero is sharp. The strongest peak of energy loss can lie far higher."], "values": {"unscreened_plasma_energy_of_free_electrons_eV": 3.72, "least_unscreened_plasma_energy_over_polarisations_eV": 3.3, "polarisation_of_plasmon_and_onset": "in the direction in which the crystal conducts best", "lowest_plasmon_eV": 7.96, "interband_onset_eV": null, "reflectance_percent": {"450 nm": 46, "550 nm": 49, "633 nm": 49, "650 nm": 49}, "permittivity_at_633_nm": {"ε1": -4.3, "ε2": 12}, "interband_ε2": {"0.5 eV": 69, "0.75 eV": 26, "1 eV": 18, "1.25 eV": 15, "1.5 eV": 15, "2 eV": 12, "3 eV": 6.5, "5 eV": 4.6}, "plasmonic_quality_−ε1/ε2_at_633_nm": 0.35, "colour_CIELAB": {"L*": 75, "a*": 0, "b*": 2, "C*": 2}, "sunlight_absorbed_by_an_opaque_piece_percent": 43, "daylight_through_a_10_nm_film_percent": 39, "width_of_hyperbolic_range_eV": 0.0, "absorption_of_a_small_sphere_in_water_um2_per_um3": {"400 to 700 nm": 24, "700 to 1350 nm": 11}, "mean_interband_ε2_from_800_to_2500_nm": 24}, "structure": {"cell": {"a": 7.497, "b": 4.24, "c": 8.699, "beta": 91.73}, "sites": [["Sr", "2m", 0.2361, 0, 0.3737], ["Sr", "2m", 0.2746, 0, 0.8671], ["Cu", "2n", 0.4347, 0.5, 0.6223], ["Au", "1b", 0, 0.5, 0], ["Au", "2n", 0.0948, 0.5, 0.6415], ["Au", "2n", 0.3738, 0.5, 0.1289]], "relaxed_in": "r²SCAN", "starting_structure": "a calculated one from the Alexandria database"}, "ground_state": {"method": "r²SCAN", "program": "dft", "energy_above_hull_meV_per_atom": 74, "magnetic_order": "none"}, "notes_on_the_results": {"notes": ["The free electrons' plasma energy is 3.72 eV (4.1 at 31° from a, 3.8 along b and 3.3 at 29° from c). The plasmon is given for light polarised in the direction in which the crystal conducts best. With the transitions between bands, the lowest plasmon lies at 7.96 eV, where that polarisation's ε₁ rises through zero and ε₂, with the free electrons' part, is 1.5.", "For light polarised in the direction in which the crystal conducts best, the ε₂ of the transitions between bands is already over 1 at 0.3 eV, the lowest energy that is looked at, so no onset is given. A clear window, in which it stays under 1 just above the plasmon, is looked for only where the plasmon lies under 5 eV.", "At 633 nm, by axis, ε is −11 + 18i at 35° from a, −2.9 + 14i at 34° from c and 1.6 + 5.2i along b. Depending on the polarisation, the reflectance runs from 26 to 66%, a contrast of 40 points.", "The absorption of a small sphere of it in water has no strong, clear peak between 0.5 and 5 eV, but rises to 84 μm² per μm³ by 5 eV. The sphere's plasmon needs ε₁ near −3.5 and a small ε₂.", "From 1.74 eV to 5.41 eV, ε₁ is negative for one polarisation and positive for another, and that is the widest of several such stretches. But to count as hyperbolic it has to be larger in size than ε₂ in both, and no such range is 0.05 eV wide. Within that stretch it comes nearest at 3.31 eV, where ε is −3.5 + 5.4i at 44° from a and 2.8 + 4.0i along b."]}, "run_times": {"this_property": ["r²SCAN single point with independent-particle optics (11 atoms, 216 k-points, 187 bands, k·p interpolation between the k-points): 70 s on 16 vCPUs (AMD EPYC)."]}}